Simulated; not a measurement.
{"formula": "Ba3MgGe2", "space_group": "Ibam", "property": "band gap", "method": {"name": "HSE06, without phonons or spin–orbit coupling, but for the values that name the coupling", "program": "dft", "known_error": "In our tests on 27 semiconductors to which it gave under 1 eV, HSE06 missed the measured gap by 0.2 eV on average."}, "notes": ["The change that spin–orbit coupling makes to the gap is from HSE06 made self-consistent with it."], "values": {"band_gap_eV": 0.45, "gap_type": "direct", "valence_top_at": "Γ", "conduction_bottom_at": "Γ", "least_direct_gap_eV": 0.45, "band_gap_with_spin_orbit_eV": 0.45, "least_direct_gap_with_spin_orbit_eV": 0.45}, "structure": {"cell": {"a": 7.838, "b": 15.394, "c": 7.002}, "sites": [["Ba", "4a", 0, 0, 0.25], ["Ba", "8j", 0.1869, 0.3193, 0], ["Mg", "4b", 0.5, 0, 0.25], ["Ge", "8j", 0.2081, 0.6077, 0]], "relaxed_in": "r²SCAN", "starting_structure": "a calculated one from the Alexandria database"}, "ground_state": {"method": "r²SCAN", "program": "dft", "energy_above_hull_meV_per_atom": 74, "band_gap_eV": 0.27, "magnetic_order": "none"}, "run_times": {"this_property": ["HSE06 single point with band energies, 4 runs (12 atoms): from 18 s (16 k-points, bands at 4 k-points) to 34 s (32 k-points, bands at 7 k-points) on 16 vCPUs (AMD EPYC), summing to 1.8 min.", "r²SCAN+SOC single point with band energies (12 atoms, 32 k-points, with a search for the band edges over many further k-points): 23 s on 16 vCPUs (AMD EPYC).", "HSE06+SOC single point (12 atoms, 16 k-points): 93 s on 16 vCPUs (AMD EPYC).", "HSE06+SOC single point with band energies (12 atoms, 16 k-points, bands at 4 k-points): 93 s on 32 vCPUs (AMD EPYC).", "Together these used 1.8 vCPU-hours."]}}